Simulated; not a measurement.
{"formula": "Ca3Y2UN6", "space_group": "C2/m", "property": "electric field gradients and quadrupole couplings", "method": {"name": "r²SCAN", "program": "dft", "known_error": "In our tests on 74 crystals, 83 quadrupole couplings of various elements lay typically 10% from the measured ones, and within 25% four times in five, though small ones can be far off."}, "notes": ["The gradients are for atoms at rest. Vzz is the tensor's principal value of largest size. A coupling is the size of eQVzz/h, for the isotope's tabulated quadrupole moment Q (Stone, IAEA, INDC(NDS)-0833, 2021). A site's number counts its element's sites in the structure's order. The gradients are calculated with harder PAW data than usual, which can change the gradients at elements other than U by about a tenth.", "Spin–orbit coupling is left out, which can move the gradients at and beside U. In our tests it moved some heavy elements' by next to nothing, and Bi's in Bi₂Se₃ by over half.", "The remaining notes are on the crystal's structure and ground state.", "In our tests against measurement, r²SCAN bound U₂N₃ too strongly, by 0.12 to 0.15 eV per atom, though it had UN's formation energy right.", "The gap in r²SCAN is typically 20 to 30% too narrow, by our tests.", "With spin–orbit coupling a gap in r²SCAN is usually too narrow, so it needn't be nearer the real one than the gap without."], "caution": "Some of these results are doubtful; see the notes after them.", "values": {"sites": {"Ca1": {"Vzz_1e21_V_per_m2": 3.47, "asymmetry": 0.96, "isotope": "43Ca", "quadrupole_coupling_size_MHz": 3.42, "highest_NQR_line_MHz": 0.661}, "Ca2": {"Vzz_1e21_V_per_m2": -2.33, "asymmetry": 0.02, "isotope": "43Ca", "quadrupole_coupling_size_MHz": 2.3, "highest_NQR_line_MHz": 0.492}, "Y": {"Vzz_1e21_V_per_m2": 5.18, "asymmetry": 0.05}, "U": {"Vzz_1e21_V_per_m2": 14.8, "asymmetry": 0.11, "Vzz_axis": "at 55° to its shortest bond (to N)"}, "N1": {"Vzz_1e21_V_per_m2": -0.45, "asymmetry": 0.38, "isotope": "14N", "quadrupole_coupling_size_MHz": 0.224, "highest_NQR_line_MHz": 0.189}, "N2": {"Vzz_1e21_V_per_m2": -0.46, "asymmetry": 0.69, "isotope": "14N", "quadrupole_coupling_size_MHz": 0.23, "highest_NQR_line_MHz": 0.212}}}, "structure": {"cell": {"a": 6.002, "b": 10.398, "c": 6.023, "beta": 109.46}, "sites": [["Ca", "2a", 0, 0, 0], ["Ca", "4g", 0, 0.3332, 0], ["Y", "4h", 0, 0.1667, 0.5], ["U", "2d", 0, 0.5, 0.5], ["N", "4i", 0.2646, 0, 0.7155], ["N", "8j", 0.2284, 0.3451, 0.721]], "relaxed_in": "r²SCAN", "starting_structure": "a calculated one from the Alexandria database"}, "ground_state": {"method": "r²SCAN", "program": "dft", "energy_above_hull_meV_per_atom": 0, "magnetic_order": "none"}, "notes_on_the_results": {"notes": ["Where the asymmetry is near 1, Vzz's sign and axis say little."]}, "run_times": {"this_property": ["r²SCAN single point with electric field gradients (12 atoms, 6×6×6 k-mesh, 800 eV cutoff): 82 s on 4 vCPUs (Intel Xeon)."]}}